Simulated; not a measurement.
{"formula": "LiSr3MoO6", "space_group": "C2/c", "property": "magnetic ordering temperature, exchange couplings and magnons", "method": {"name": "r²SCAN+U (U = 2.7 eV on Mo) fit to collinear orders' energies, with a classical Monte Carlo", "program": "The DFT code and UppASD 6.0.2", "known_error": "On oxides and fluorides with a U it was mostly too low, and came within a quarter of the measured ordering temperature for 7 of 9 in our first test but only 1 of 11 in a second, where it gave 0.1 to 2 times the measured one, and it was far too high for a ferromagnetic iodide."}, "notes": ["The couplings are from the energies of collinear orders, with the relaxed crystal held. 19 runs were made, in cells of up to 44 atoms. The k-meshes have 16 to 32 points.", "The Curie–Weiss temperature is much rougher than an ordering temperature, and can have the wrong sign where couplings compete.", "A coupling's neighbours are the number of such pairs that an atom of its first site has, on average.", "With the same couplings, quantum spins S would have mean-field and Curie–Weiss temperatures (S + 1)/S times as large as these classical ones.", "With a U the couplings and magnons may still be too strong. Classical spins order too low, which can hide that in the temperature.", "The remaining notes are on the crystal's structure and ground state.", "The gap in r²SCAN+U may be too narrow, but a U on Mo or W can also open a gap in a crystal that is really a metal.", "r²SCAN+U can choose the wrong magnetic order, or give one to a crystal that really has none.", "A U can give moments to a compound with one d electron that really has none, as it does the metal SrVO₃, and VO₂, whose ions really pair.", "With a U, an order of the d orbitals can distort a crystal far more than it really does."], "caution": "Some of these results are doubtful; see the notes after them.", "structure": {"cell": {"a": 9.443, "b": 9.795, "c": 6.598, "beta": 93.95}, "sites": [["Li", "4e", 0, 0.7389, 0.25], ["Sr", "4e", 0, 0.3945, 0.25], ["Sr", "8f", 0.1748, 0.0699, 0.3941], ["Mo", "4c", 0.25, 0.25, 0], ["O", "8f", 0.0654, 0.1526, 0.0398], ["O", "8f", 0.1363, 0.4164, 0.9124], ["O", "8f", 0.2388, 0.1889, 0.7237]], "relaxed_in": "r²SCAN+U (U = 2.7 eV on Mo)", "starting_structure": "a guess, made by putting other elements into another crystal's structure, and relaxing or resizing it with learned potentials"}, "values": {"curie_temperature_K": 9.1, "mean_field_temperature_K": 14, "curie_weiss_temperature_K": 14, "model_keeps_the_order": true, "magnon_bandwidth_meV": 16, "spin_wave_stiffness_meV_Å2": 27, "exchange_stiffness_pJ_per_m": 0.07, "mean_spins_with_what_they_induce_μB": {"Mo": 1.0}, "chief_couplings": [{"pair": "Mo–Mo", "distance_Å": 5.57, "neighbours": 2, "J_meV": 1.09}, {"pair": "Mo–Mo", "distance_Å": 5.91, "neighbours": 4, "J_meV": 0.49}, {"pair": "Mo–Mo", "distance_Å": 6.8, "neighbours": 2, "J_meV": -0.23}]}, "ground_state": {"method": "r²SCAN+U", "program": "dft", "energy_above_hull_meV_per_atom": 0, "magnetic_order": "ferromagnetic"}, "notes_on_the_results": {"notes": ["They are fitted to E = −Σ J e·e over pairs of unit vectors, so a positive J favours parallel spins. There are 7 couplings, out to 9.2 Å, which take in those of longer bonds. Of the couplings, 4 are too small to tell from none, and taken as none. The fit has no separate term for one bond within that reach, at 9.25 Å, so its coupling is either missing or taken in by others. The fit misses the energies by 0.04 meV per spin, where those energies span 4.2 meV per spin.", "All of one atom's couplings add up to: Mo +3.66 meV.", "In the model this order is stable against every small turn, so no spiral, canting or other order lies lower.", "The magnons are from linear spin-wave theory without anisotropy. Their stiffness is the geometric mean of three principal values that run from 8.0 to 70 meV Å².", "The remaining notes are on the crystal's structure and ground state.", "The crystal's relaxation began in space group R-3c with 22 atoms in the primitive cell, and didn't keep that symmetry."]}, "run_times": {"this_property": ["r²SCAN+U single point, 18 runs (spin-polarised): from 11 s to 43 s (both of those: 44 atoms, 16 k-points) on 16 vCPUs, summing to 7.8 min.", "r²SCAN+U single point (22 atoms, 32 k-points, spin-polarised): 38 s on 4 vCPUs (Intel Xeon).", "UppASD, classical Heisenberg Monte Carlo temperature scan with the model's ground state and spin waves (2 spins and 8 couplings per cell, supercells of some thousands of spins): 24 s on 16 vCPUs (AMD EPYC).", "Together these used 2.2 vCPU-hours."]}}